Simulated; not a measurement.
{"compound": "Ga2(C9H14N2)2(Me)2", "formula": "C20H34Ga2N4", "g_per_mol": 470.0, "ligands_with_charges_guessed_from_their_bond_lengths": {"C9H14N2": "CC(C)(C)[N-]Cc1ccc[n-]1, bound by 2 N to 2 metal atoms in the start", "Me": "[CH3-], bound by 1 C in the start"}, "crystal": "This packing is hypothetical. The start is the measured structure of Al2(C9H14N2)2(Me)2 (at 150 K, Huang et al., 2011, doi:10.1039/c1dt10442j; COD 7016216), with its Al replaced by Ga. A real crystal of the compound, if there is one, may pack or join in another way, which would probably make it less volatile. As it's used here, it's in C2/c and is made of molecules, with 4 C20H34Ga2N4 in a primitive cell.", "method": "Plane-wave PAW DFT in VASP 6.6.1, at 520 eV, without spin–orbit coupling. rev-vdW-DF2 relaxed the crystal, with its cell and in its starting symmetry unless a mode at Γ proved clearly unstable, and the free molecule. r²SCAN-D4, r²SCAN+rVV10 and, in all but the dearest crystals, PBE0-D4 are single points on those structures. The compound is taken to stay this crystal and to evaporate whole: melting, other crystal forms, the loss of a ligand and decomposition weren't calculated, so a value doesn't show that it can be sublimed. Each molecule is in a cube that keeps it over 9 Å from its images, with a dipole correction. The crystal's k-mesh is 2×2×1 for its energies, in a primitive cell of 9.3×9.3×26.0 Å, and repeats over at least 10.5 Å for its relaxation. PBE0's exact exchange is cut off at 7 Å in both phases. No other size of molecule was tried in the vapour. Its vibrations weren't calculated, so it has no vapour pressure, and the crystal's stability is untested.", "known_errors": ["In a check against measurements, rev-vdW-DF2 met our marks for enthalpies and temperatures, but missed our mark for changes between like compounds. They're mostly halides, carbonyls, cyclopentadienyls and β-diketonates, with no amide or alkoxide. Some vibrations, single points and gases' shapes were redone after its first scores.", "On 69 measured crystals the enthalpy's mean error was 13% in rev-vdW-DF2, 13% in r²SCAN-D4, 19% in r²SCAN+rVV10 and 11% in PBE0-D4, with biases of +8%, +3%, +17% and +3%. Part of that is the measurements', as two of one compound differ by 13% on average, in the 39 that have several. In rev-vdW-DF2 the change between 92 like pairs was off by 14 kJ/mol (81% of its mean size), with the right sign in 40 of the 53 changes of 10 kJ/mol or more.", "On 29, the kelvins at which a measured pressure is reached were off by 8%, 12%, 8% and 12%, in that order of methods, and the pressures by a mean 1.0, 1.6, 1.0 and 1.7 powers of ten. For the 16 metal-organics, hypothetical packings included, log10 of the calculated pressure over the measured one averaged +1.2, +1.9, +0.1 and +2.4, and 9 M(acac)3's entropies of sublimation were 12 to 20% too high, which r²SCAN+rVV10's high enthalpies offset.", "Hypothetical packings were off by 24% in 25 enthalpies and 15% in 6 temperatures, in rev-vdW-DF2. The worst temperature, ZrBr4's, was off by -44%.", "A second DFT program, our DFT code, repeated 44 early crystals' static energies on the same structures. It differed by a mean 1.5% in r²SCAN+rVV10, but was always lower in rev-vdW-DF2: by 4 to 7% for compounds with carbon, and by up to 18% for halides.", "In small crystals, 680 eV (six tested) or finer grids (five) moved the static energies by 0.6% at most. Another 3 Å on the least vacuum and the mesh's least repeat (eleven) moved them by up to 0.3%, or 2% in SbI3. A larger cell for the vibrations moved six crystals' entropies by up to 1.6%, and their lowest optical modes by up to 7%, but in 39 whose first cell had forces of over 0.04 eV/Å it moved the entropy by up to 6%, and in 17 of those a low mode by 10 to 58%. ", "For a random 30 early molecules of over 35 atoms, a longer search of the gas's shapes, from another seed, gained at most 0.6 kJ/mol (0.3% of the static energy). "], "spin": {"net_unpaired_electrons": "0", "about": "No other spin of the crystal's own molecule was calculated. The monomer's spin was chosen separately."}, "sublimation": [{"change": "Ga2(C9H14N2)2(Me)2, crystal → Ga2(C9H14N2)2(Me)2, gas", "static_energy_kJ_per_mol": {"rev-vdW-DF2": 155.1, "r²SCAN-D4": 148.2, "r²SCAN+rVV10": 162.5, "PBE0-D4": 145.6, "range": "16.9 kJ/mol, 11% of their mean size"}, "enthalpy_at_298_K_kJ_per_mol_guessed_as_2RT_less": {"rev-vdW-DF2": 150.1, "r²SCAN-D4": 143.2, "r²SCAN+rVV10": 157.5, "PBE0-D4": 140.6, "range": "16.9 kJ/mol, 11% of their mean size"}}, {"change": "1/2 Ga2(C9H14N2)2(Me)2, crystal → GaC10H17N2 (the monomer), gas", "static_energy_kJ_per_mol": {"rev-vdW-DF2": 163.6, "r²SCAN-D4": 169.9, "r²SCAN+rVV10": 179.6, "PBE0-D4": 170.4, "range": "16.0 kJ/mol, 9% of their mean size"}, "enthalpy_at_298_K_kJ_per_mol_guessed_as_2RT_less": {"rev-vdW-DF2": 158.6, "r²SCAN-D4": 164.9, "r²SCAN+rVV10": 174.6, "PBE0-D4": 165.4, "range": "16.0 kJ/mol, 10% of their mean size"}}], "parts_of_the_first_static_energy_kJ_per_mol": {"parting_the_rigid_molecules_in_rev-vdW-DF2": 159.9, "their_relaxing_in_the_gas_in_rev-vdW-DF2": -4.9, "the_D4_term_of_r²SCAN-D4": 91.1, "the_D4_term_of_PBE0-D4": 140.6}, "in_rev-vdW-DF2": {"mean_bonds_Å": {"relaxed_crystal": {"Ga–N": 2.0, "Ga–C": 1.966}, "gas": {"Ga–N": 2.0, "Ga–C": 1.968}}, "crystal": {"density_g_per_cm3": 1.484, "short_contacts_between_molecules_Å": {"C···H": 2.55, "H···H": 2.04, "C···C": 3.48}, "space_group": "C2/c", "hall_symbol": "-C 2yc", "cell_Å_and_degrees": [10.789, 15.078, 25.983, 90.0, 95.527, 90.0], "fractional_sites": "Ga 0.4611 0.1452 0.8020; Ga 0.5166 0.5866 0.9764; N 0.4907 0.0241 0.8220; N 0.6284 0.1416 0.7706; N 0.5169 0.5601 0.9046; N 0.8729 0.9998 0.9785; C 0.5126 0.8860 0.8543; C 0.6186 0.9058 0.8277; C 0.4355 0.9601 0.8500; C 0.6021 0.9915 0.8086; C 0.6615 0.3043 0.7734; C 0.7531 0.2107 0.8462; C 0.3407 0.7054 0.7603; C 0.6842 0.0507 0.7802; C 0.7210 0.2143 0.7873; C 0.4107 0.2207 0.8583; C 0.0565 0.0229 0.8240; C 0.9619 0.9656 0.8395; C 0.0885 0.0801 0.8650; C 0.9399 0.9903 0.8893; C 0.7831 0.0876 0.0478; C 0.6722 0.9525 0.0102; C 0.6811 0.0939 0.9588; C 0.8505 0.9569 0.9259; C 0.7531 0.0324 0.9985; C 0.5301 0.7131 0.9936; H 0.4958 0.8243 0.8743; H 0.6976 0.8627 0.8231; H 0.3450 0.9718 0.8640; H 0.6366 0.3099 0.7315; H 0.5776 0.3159 0.7934; H 0.2283 0.8576 0.7851; H 0.8017 0.1490 0.8587; H 0.6686 0.2168 0.8666; H 0.3149 0.7665 0.8582; H 0.3204 0.7027 0.7179; H 0.3948 0.6462 0.7730; H 0.4004 0.7637 0.7696; H 0.7030 0.0197 0.7432; H 0.7751 0.0570 0.8030; H 0.3118 0.2393 0.8521; H 0.4661 0.2819 0.8633; H 0.4253 0.1810 0.8939; H 0.0951 0.0229 0.7868; H 0.9128 0.9145 0.8161; H 0.1566 0.1335 0.8690; H 0.8331 0.0499 0.0795; H 0.6949 0.1108 0.0613; H 0.8379 0.1470 0.0400; H 0.6437 0.9139 0.9749; H 0.5875 0.9749 0.0268; H 0.7227 0.9082 0.0389; H 0.7406 0.1495 0.9487; H 0.6009 0.1221 0.9764; H 0.6441 0.0603 0.9229; H 0.8575 0.8839 0.9293; H 0.7543 0.9692 0.9093; H 0.6211 0.7375 0.9836; H 0.5215 0.7283 0.0344; H 0.4569 0.7490 0.9695"}, "gas": {"Ga2(C9H14N2)2(Me)2": {"search": "The learned potential OrbMol-v2 relaxed 24 shaken starts, with any groups turned, and no other isomer tried. DFT relaxed the shape that it has in the crystal's start, and the potential's lowest. They ended within 0.3 kJ/mol.", "ligand_atoms_at_bonding_distance": "Ga has 1 C and 3 N (×2)", "dipole_D": 6.5, "structure_Å": "Ga -1.396 -0.439 0.478; Ga 1.371 0.464 0.526; N -1.572 -0.959 -1.338; N 1.639 0.893 -1.303; N 0.432 -1.363 0.498; N -0.455 1.386 0.406; C -1.852 -1.234 -3.552; C 2.032 1.057 -3.510; C -0.589 -1.783 -3.191; C 0.753 1.621 -3.243; C -2.428 -0.732 -2.395; C 2.548 0.614 -2.302; C -0.449 -1.590 -1.827; C 0.543 1.497 -1.879; C 0.614 -1.619 2.961; C -0.305 -3.487 1.611; C 2.145 -2.911 1.475; C -0.762 1.765 2.841; C 0.227 3.564 1.447; C -2.214 2.978 1.216; C 0.623 -1.996 -0.862; C -0.576 1.949 -0.991; C 0.724 -2.342 1.614; C -0.802 2.419 1.456; C -2.923 -0.811 1.663; C 2.836 0.897 1.767; H -2.290 -1.209 -4.547; H 2.520 0.983 -4.479; H 0.137 -2.246 -3.855; H 0.062 2.049 -3.965; H -3.385 -0.237 -2.247; H 3.496 0.129 -2.081; H 1.377 -0.836 3.068; H -0.380 -1.167 3.095; H 0.762 -2.340 3.779; H -0.311 -4.050 0.666; H -1.321 -3.103 1.787; H -0.069 -4.199 2.417; H 2.891 -2.102 1.447; H 2.262 -3.517 0.566; H 2.377 -3.555 2.337; H -1.530 0.987 2.948; H 0.223 1.322 3.048; H -0.950 2.525 3.613; H 0.282 4.079 0.478; H 1.232 3.190 1.694; H -0.048 4.315 2.204; H -2.958 2.168 1.191; H -2.283 3.538 0.273; H -2.488 3.664 2.032; H 1.615 -1.737 -1.272; H 0.611 -3.091 -0.742; H -1.546 1.669 -1.438; H -0.568 3.049 -0.927; H -3.656 0.008 1.620; H -2.645 -0.967 2.714; H -3.413 -1.724 1.292; H 3.568 0.078 1.802; H 2.504 1.105 2.793; H 3.345 1.791 1.375"}, "GaC10H17N2 (the monomer)": {"search": "The learned potential OrbMol-v2 relaxed 24 shaken starts, with its groups turned and its ligands swung about the metal. DFT relaxed the shape that it has in the crystal's start, and the potential's lowest. They ended within 0.3 kJ/mol. A longer search with the potential, from another seed, then proposed a form. DFT relaxed that, which gained under 0.3 kJ/mol, if anything.", "net_unpaired_electrons": 0, "ligand_atoms_at_bonding_distance": "Ga has 1 C and 2 N", "dipole_D": 3.81, "structure_Å": "Ga -0.995 -0.216 0.340; N -0.883 0.976 -1.105; N 0.825 -0.381 0.393; C -0.832 2.406 -2.832; C 0.512 2.048 -2.509; C -1.664 1.733 -1.954; C 0.446 1.169 -1.444; C 1.481 0.431 -0.638; C -2.571 -0.873 1.258; C 0.749 -1.930 2.265; C 2.487 -2.217 0.498; C 2.616 -0.282 2.104; C 1.666 -1.184 1.293; H -1.151 3.082 -3.621; H 1.415 2.398 -3.003; H -2.747 1.736 -1.871; H 2.182 1.157 -0.179; H 2.091 -0.206 -1.310; H -2.532 -0.599 2.321; H -2.623 -1.967 1.185; H -3.473 -0.440 0.808; H 0.154 -1.223 2.866; H 0.062 -2.600 1.723; H 1.340 -2.545 2.959; H 3.199 -1.730 -0.185; H 1.820 -2.859 -0.098; H 3.069 -2.856 1.182; H 2.042 0.471 2.666; H 3.330 0.243 1.453; H 3.200 -0.883 2.819"}}}, "run_times": ["r²SCAN single point on a molecule, to choose its spin, in VASP, 2 runs (30 to 60 atoms): 54 to 63 s each on 16 vCPUs (AMD EPYC).", "rev-vdW-DF2 relaxation of a crystal and its cell in VASP (240 atoms): 5,278 s on 32 vCPUs (AMD EPYC).", "single points on a crystal, up to r²SCAN+rVV10, in VASP (240 atoms): 1,467 s on 32 vCPUs (AMD EPYC).", "single points on a crystal, up to PBE0, in VASP (240 atoms): 12,349 s on 32 vCPUs (AMD EPYC).", "rev-vdW-DF2 single point on a molecule in its crystal's shape, in VASP, 2 runs (60 atoms): 173 to 181 s each on 16 vCPUs (AMD EPYC).", "a search of a molecule's shapes, with the learned potential OrbMol-v2, 3 runs (30 to 60 atoms): 64 to 110 s each on 8 vCPUs (AMD EPYC, Intel Xeon).", "rev-vdW-DF2 relaxation of a molecule in VASP, 5 runs (30 to 60 atoms): 470 to 1,228 s each on 16 vCPUs (AMD EPYC, Intel Xeon).", "single points on a molecule, up to r²SCAN+rVV10, in VASP, 2 runs (30 to 60 atoms): 288 to 787 s each on 16 vCPUs (AMD EPYC).", "single points on a molecule, up to PBE0, in VASP, 2 runs (30 to 60 atoms): 377 to 1,040 s each on 16 vCPUs (AMD EPYC)."]}